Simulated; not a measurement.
{"formula": "HfSn2", "space_group": "P6_222", "property": "plasma frequency and Fermi velocity", "method": {"name": "r²SCAN", "program": "The DFT code and BoltzTraP2 26.3.1", "known_error": "In our tests on 28 metals, its plasma frequencies missed the measured ones by 13% in the median and were mostly too high, most of all in the magnets Fe and FeSn, at 1.7 and 2.6 times the measured."}, "notes": ["BoltzTraP2 interpolated the bands from 95 irreducible k-points. The sums over the Fermi surface are at 300 K, without spin–orbit coupling. The plasma frequency is Drude's, unscreened. All electrons are taken to have one mean free path λ, which isn't calculated. Correlations that make electrons heavier are left out."], "structure": {"cell": {"a": 5.505, "c": 7.637}, "sites": [["Hf", "3c", 0.5, 0, 0], ["Sn", "6i", 0.1673, 0.3346, 0]], "relaxed_in": "r²SCAN", "starting_structure": "a calculated one from the Materials Project"}, "values": {"plasma_frequency_eV": 4.68, "rms_fermi_velocity_1e5_m_per_s": 7.01, "resistivity_times_mean_free_path_1e-16_ohm_m2": 16.3, "lowest_plasma_frequency_eV": 4.35, "highest_plasma_frequency_eV": 4.84, "resistivity_times_mean_free_path_along_best_axis_1e-16_ohm_m2": 15.0, "resistivity_times_mean_free_path_along_worst_axis_1e-16_ohm_m2": 19.8}, "ground_state": {"method": "r²SCAN", "program": "dft", "energy_above_hull_meV_per_atom": 0, "magnetic_order": "none"}, "notes_on_the_results": {"notes": ["The plasma frequency is 4.84 eV in the ab plane and 4.35 along c, with a root mean square of 4.68.", "The resistivity times λ is 15.0 × 10⁻¹⁶ Ω m² in the ab plane and 19.8 along c, with a harmonic mean of 16.3."]}, "run_times": {"this_property": ["r²SCAN single point with band energies, 2 runs (9 atoms, 245 k-points): 30 s (bands at 95 k-points) and 40 s (bands at 48 k-points) on 4 vCPUs (AMD EPYC).", "r²SCAN single point with band energies (9 atoms, 245 k-points, bands at 320 k-points): 20 s on 16 vCPUs (AMD EPYC).", "BoltzTraP2, band interpolation and Boltzmann transport, 2 runs (9 atoms, 4 bands): 8 s (48 irreducible k-points) and 8 s (95 irreducible k-points) on 4 vCPUs (AMD EPYC).", "Together these used 11 vCPU-minutes."]}}